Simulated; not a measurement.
{"formula": "W3Ge", "space_group": "Pm-3n", "property": "plasma frequency and Fermi velocity", "method": {"name": "r²SCAN", "program": "The DFT code and BoltzTraP2 26.3.1", "known_error": "In our tests on 28 metals, its plasma frequencies missed the measured ones by 13% in the median and were mostly too high, most of all in the magnets Fe and FeSn, at 1.7 and 2.6 times the measured."}, "notes": ["BoltzTraP2 interpolated the bands from 168 irreducible k-points. The sums over the Fermi surface are at 300 K, without spin–orbit coupling. The plasma frequency is Drude's, unscreened. All electrons are taken to have one mean free path λ, which isn't calculated. Correlations that make electrons heavier are left out."], "values": {"plasma_frequency_eV": 5.9, "rms_fermi_velocity_1e5_m_per_s": 6.93, "resistivity_times_mean_free_path_1e-16_ohm_m2": 9.97}, "structure": {"cell": {"a": 4.963}, "sites": [["W", "6c", 0.25, 0, 0.5], ["Ge", "2a", 0, 0, 0]], "relaxed_in": "r²SCAN", "starting_structure": "a calculated one from the Alexandria database"}, "ground_state": {"method": "r²SCAN", "program": "dft", "energy_above_hull_meV_per_atom": 176, "magnetic_order": "none"}, "notes_on_the_results": {"notes": ["On their own k-mesh, these sums have 0.42 states per eV and atom at the Fermi level."]}, "run_times": {"this_property": ["r²SCAN single point with band energies, 5 runs (8 atoms, 500 k-points): from 6 s (bands at 40 k-points) to 14 s (bands at 168 k-points) on 4 vCPUs (AMD EPYC), summing to 52 s.", "r²SCAN single point with band energies, 2 runs (8 atoms, 500 k-points, bands at 320 k-points): 11 to 12 s each on 16 vCPUs (AMD EPYC).", "BoltzTraP2, band interpolation and Boltzmann transport, 3 runs (8 atoms, 6 bands): from 5 s (40 irreducible k-points) to 6 s (168 irreducible k-points) on 4 vCPUs (Intel Xeon), summing to 16 s.", "Together these used 11 vCPU-minutes."]}}